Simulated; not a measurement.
{"formula": "Ni(NH2SO3)2·4H2O", "space_group": "P-1", "property": "magnetic ground state among collinear orders", "method": {"name": "r²SCAN+U+rVV10 (U = 2.4 eV on Ni)", "program": "dft", "known_error": "On oxides and halides with a U in our tests, it told rightly whether a magnet has a net moment or is an antiferromagnet in 158 of 184, missed measured ordered moments by 0.3 μB on average, and gave an order to 10 of 11 that really have none. Its competing phases and elements may have used any of our builds. Put on one zero, their energies agreed within 0.13 meV per atom in nine of ten, but about one magnetic run in fifty ended in another state."}, "notes": ["The moments are spins alone, and a site's is that within a sphere whose radius is about 0.4 of its atom's shortest bond.", "In our tests on oxides of divalent Mn or Ni, the gap in r²SCAN with a U was mostly too narrow, by up to 1.8 eV."], "caution": "Some of these results are doubtful; see the notes after them.", "structure": {"cell": {"a": 6.462, "b": 6.575, "c": 6.648, "alpha": 88.75, "beta": 66.87, "gamma": 67.61}, "sites": [["N", "2i", 0.3038, 0.702, 0.8062], ["H", "2i", 0.1634, 0.8279, 0.3002], ["H", "2i", 0.1956, 0.0512, 0.2907], ["H", "2i", 0.2775, 0.6725, 0.6686], ["H", "2i", 0.247, 0.1835, 0.6938], ["H", "2i", 0.2736, 0.5857, 0.9061], ["H", "2i", 0.2576, 0.2362, 0.9196], ["Ni", "1a", 0, 0, 0], ["S", "2i", 0.396, 0.3508, 0.2752], ["O", "2i", 0.1088, 0.9746, 0.2551], ["O", "2i", 0.1543, 0.2154, 0.8545], ["O", "2i", 0.2557, 0.5709, 0.4096], ["O", "2i", 0.369, 0.3419, 0.069], ["O", "2i", 0.3586, 0.1725, 0.399]], "relaxed_in": "r²SCAN+U+rVV10 (U = 2.4 eV on Ni)", "starting_structure": "a calculated one from the Open Quantum Materials Database"}, "values": {"magnetic_order": "ferromagnetic", "kind_of_order_is_decided_in_this_method": false, "net_moment_μB_per_formula_unit": 2.0, "magnetisation_T": 0.098, "site_moments_μB": {"Ni": 1.72}, "list_of_orders": [{"order": "spins opposed in none of the Ni–Ni pairs at 6.46 Å, all at 6.58 Å and all at 6.65 Å", "energy_meV_per_magnetic_atom": -0.1}, {"order": "spins opposed in all of the Ni–Ni pairs at 6.46 Å, all at 6.58 Å and all at 6.65 Å", "energy_meV_per_magnetic_atom": -0.1}, {"order": "spins opposed in none of the Ni–Ni pairs at 6.46 Å, all at 6.58 Å and none at 6.65 Å", "energy_meV_per_magnetic_atom": -0.1}, {"order": "spins opposed in all of the Ni–Ni pairs at 6.46 Å, all at 6.58 Å and none at 6.65 Å", "energy_meV_per_magnetic_atom": 0.0}, {"order": "parallel spins", "energy_meV_per_magnetic_atom": 0}]}, "ground_state": {"method": "r²SCAN+U+rVV10", "program": "dft", "energy_above_hull_meV_per_atom": 60}, "notes_on_the_results": {"notes": ["By their coarse meshes of k-points, the list's energies can be several meV off.", "The lowest orders that were compared lie within 1 meV per magnetic atom of each other, so in this method the crystal would order only below about 10 K, if at all, unless other pairs of spins couple more strongly.", "The magnetic order is undecided, since the lowest states are too close to rank with confidence. One of them has opposed spins and no net moment, and the values are for another.", "No state is clearly lower than this one, of those found from nine collinear starts. The list's distances and energies, per Ni, are from rougher runs with fewer k-points, on the structure relaxed from parallel spins. With the full k-points, and relaxed only where that promised a gain, the best other state lies 0.1 meV per Ni lower. That is so slight that parallel spins are shown by convention. The gap depends on the order: in r²SCAN+U+rVV10 and on the same k-points, another state, with opposed spins and no net moment, has a gap that is 0.05 eV wider. The list leaves out further states, from 0.0 up."]}}